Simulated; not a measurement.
{"material": "amorphous SiO₂/largely crystalline HfO₂ with an oxide layer of 50% Ca and 50% Ga", "family": "dipole layers between amorphous silica and largely crystalline hafnia", "design": {"dopant": "Ca", "codopant": "Ga", "share": 50}, "added_cations_1e14_per_cm2": {"Ca": 3.63, "Ga": 3.63}, "method": "Learned potentials made this structure. NEP89 quenched the two films, and PET-MAD relaxed them, and then, with every mass set to 25 u, melted the middle of the stack at 5000 K, held it at 3200 K for 4.5 ps, cooled it to 1400 K in 9 ps and then to 100 K, and relaxed it. r²SCAN at 500 eV (PAW, Γ point, dipole correction) then relaxed it for up to 12 steps, towards 0.12 eV/Å. Atoms tagged 0 stayed where the potentials put them, and those tagged 2 moved as one body. The undoped stacks' and crystalline oxides' values were calculated beforehand in the DFT code, with the same PAW files. A threshold shift is the vacuum step of a blank, which is the same stack with a layer of HfO₂, less this stack's.", "check_against_measurements": "This method missed its check: for six elements, differences between mean shifts were 0.32 V off, where 0.25 was allowed and predicting no change gives 0.44. That supports a large change's direction, and not its size. The other quantities are unchecked. No measured shift was compared for Ca. No measured shift was compared for Ga.", "limits": "There is no silicon channel, gate metal or fixed charge, and the layer was put at the interface by hand. The potentials have no explicit long-range electrostatics. PET-MAD's energies favour large dipoles more than r²SCAN's do, so it probably exaggerates differences between layers. The slab's free faces can set its gap. The melt's height is fixed by an assumed volume for each oxide, which the added thickness mostly repeats.", "note": "This is one small glass. Its step scatters from glass to glass by 0.6 to 1.2 V, depending on the layer, so only the mean of many is a prediction. A state's shares are as the DFT code divides it among the atoms, and another division would give other shares.", "zero_of_the_shifts": "The blank only adds HfO₂ to HfO₂, which should shift nothing, yet its vacuum step lies 0.26 ± 0.05 V from that of the stack with no layer, for an unknown cause. So the zero of these shifts is unsure by about that much, and those from the blank were mostly more negative than the measured ones.", "threshold_shift_of_all_cells_V": {"mean": -0.454, "standard_error": 0.081, "cells": 127, "mean_from_the_stack_with_no_layer": -0.193}, "r2SCAN": {"vacuum_step_hafnia_less_silica_eV": -2.042, "slab_gap_eV": 2.841, "highest_filled_state_shares": {"Si": 0.05, "O": 0.94, "Hf": 0.0, "Ga": 0.0, "Ca": 0.01}, "lowest_empty_state_shares": {"Si": 0.01, "O": 0.52, "Hf": 0.16, "Ga": 0.27, "Ca": 0.03}, "threshold_shift_V": 0.794, "largest_force_left_eV_per_angstrom": 0.091, "dopants": {"Ca": {"effective_coordination_number": 4.62, "oxygen_bond_angstrom": 2.356, "share_of_its_oxygens_on_Si": 0.67, "share_of_its_oxygens_on_Hf": 0.33}, "Ga": {"effective_coordination_number": 3.81, "oxygen_bond_angstrom": 1.853, "share_of_its_oxygens_on_Si": 0.42, "share_of_its_oxygens_on_Hf": 0.42}}, "Si_O_Si_bridges": 41, "oxygens_on_one_Si": 14, "O_O_bonds": 0}, "structure_from_the_learned_potentials": {"cell_angstrom": [10.5, 10.5, 29.0], "elements": "Si O O O O O O Si O Si O O Si O Si Si O O O O O O O Si O Si Si Si O Si O O Si O Si O O O Si Si O O O O O O Si Si O O O O O O Si Si O O O O O Si Si O O O O Si O Si O Si Hf O O Hf O O Hf Hf Hf O O Hf O O Hf O O O O O O Hf Hf O O Hf O O O O O O O O Hf O O Hf O O Hf Hf O O Hf O O O O O O Hf O Hf O O O Hf O O O Hf Hf Hf Hf O O O O O Hf Hf Ga Ca Ca O Ca O O O O O Ca Ga Ga Ga O O O O", "tags": "111010101010111010011001010101100011111010010110000111001101001101000001211112221112221121212212111211121112221221221211222121111212212121212222111111111111111111", "positions_angstrom": [[7.215, 4.31, 12.253], [2.565, 10.281, 11.188], [0.447, 9.207, 16.013], [4.388, 4.452, 6.321], [0.472, 4.045, 11.982], [7.135, 4.186, 6.254], [2.357, 2.226, 12.09], [8.097, 5.47, 6.63], [6.806, 2.736, 12.399], [2.338, 1.19, 6.065], [6.447, 1.491, 10.032], [5.652, 2.505, 7.698], [5.688, 7.451, 9.886], [7.204, 6.802, 9.877], [10.143, 5.147, 12.825], [0.326, 8.301, 8.69], [0.288, 8.994, 11.758], [5.387, 7.601, 8.299], [7.51, 8.94, 7.232], [1.675, 10.211, 13.936], [8.197, 8.331, 11.951], [2.685, 3.723, 8.033], [7.8, 0.941, 7.823], [0.84, 2.566, 11.467], [9.202, 10.196, 5.677], [6.264, 1.449, 11.62], [0.176, 9.542, 6.008], [5.168, 2.82, 16.063], [9.549, 5.746, 5.929], [3.298, 1.193, 11.205], [10.01, 6.461, 11.874], [5.148, 8.707, 6.037], [6.307, 1.23, 8.47], [0.181, 9.492, 7.622], [1.929, 8.776, 11.2], [4.691, 6.573, 10.699], [9.576, 8.105, 9.701], [5.976, 8.615, 13.373], [7.325, 5.3, 9.339], [5.132, 10.328, 6.293], [0.257, 5.475, 14.289], [1.743, 5.409, 6.093], [5.978, 4.854, 8.535], [3.712, 3.64, 15.917], [0.517, 6.892, 7.9], [3.492, 1.812, 9.724], [6.756, 9.06, 12.048], [0.481, 6.482, 6.326], [0.49, 7.967, 5.54], [2.345, 2.781, 5.608], [3.814, 0.568, 5.748], [5.951, 8.909, 10.646], [1.644, 8.477, 9.624], [10.362, 1.435, 12.025], [2.765, 4.144, 6.463], [6.256, 7.944, 6.968], [7.589, 4.411, 10.668], [7.036, 0.181, 12.255], [8.501, 5.274, 8.205], [4.696, 1.204, 11.987], [6.557, 0.323, 5.63], [7.849, 10.387, 6.561], [1.917, 9.519, 15.433], [2.577, 7.767, 12.174], [1.267, 0.123, 5.436], [1.035, 2.541, 9.839], [5.297, 0.058, 7.919], [2.272, 2.344, 8.779], [1.971, 1.234, 7.649], [5.749, 4.013, 7.144], [7.004, 6.656, 6.35], [9.577, 7.908, 11.304], [9.917, 2.246, 23.129], [4.594, 0.588, 19.606], [7.01, 4.126, 19.88], [0.535, 5.514, 19.319], [9.838, 0.516, 19.9], [3.519, 3.995, 23.556], [2.077, 7.494, 22.034], [4.668, 5.743, 23.122], [3.158, 3.974, 17.871], [4.474, 9.329, 17.711], [3.938, 5.888, 17.853], [9.915, 5.745, 23.137], [5.917, 5.744, 21.537], [5.959, 0.493, 23.503], [0.567, 2.186, 19.413], [9.774, 3.797, 19.34], [8.767, 7.496, 23.564], [1.972, 9.348, 18.131], [8.771, 0.502, 23.564], [1.888, 0.521, 19.902], [8.768, 3.994, 23.559], [4.666, 9.241, 23.127], [0.578, 9.362, 19.516], [0.667, 9.239, 21.552], [8.472, 0.494, 16.168], [8.133, 4.203, 18.121], [10.1, 1.556, 17.743], [0.71, 3.997, 23.502], [7.037, 7.526, 19.844], [6.215, 5.253, 13.07], [6.826, 5.865, 17.808], [3.195, 9.242, 21.74], [9.497, 8.955, 18.399], [2.798, 8.163, 15.784], [3.221, 7.801, 17.753], [8.446, 2.246, 21.74], [0.711, 0.495, 23.502], [7.332, 7.496, 22.03], [9.066, 9.986, 13.877], [3.519, 7.493, 23.554], [9.918, 9.245, 23.139], [5.494, 5.833, 19.402], [8.445, 9.248, 21.753], [3.191, 5.744, 21.739], [8.452, 0.4, 18.385], [0.674, 2.244, 21.546], [4.561, 3.953, 19.397], [7.073, 0.467, 19.951], [0.665, 5.748, 21.55], [3.198, 2.242, 21.745], [5.96, 4.0, 23.502], [5.834, 2.263, 19.43], [3.52, 0.492, 23.558], [5.676, 9.302, 19.43], [1.847, 4.031, 19.843], [4.757, 2.123, 17.573], [9.349, 6.063, 18.372], [7.333, 0.496, 22.036], [1.451, 7.352, 19.63], [8.444, 5.747, 21.749], [5.959, 7.49, 23.498], [8.052, 7.582, 17.963], [7.33, 3.997, 22.03], [3.188, 0.519, 18.097], [4.666, 2.244, 23.135], [7.035, 9.399, 17.919], [5.92, 2.25, 21.552], [5.18, 1.664, 14.959], [0.709, 7.496, 23.512], [5.92, 9.24, 21.545], [2.081, 3.993, 22.029], [2.082, 0.492, 22.031], [0.404, 4.424, 15.777], [4.454, 6.885, 12.789], [6.626, 0.001, 14.644], [9.143, 3.901, 16.315], [7.392, 5.487, 15.041], [0.648, 2.654, 15.159], [2.729, 0.291, 16.105], [1.314, 4.974, 17.357], [7.478, 2.243, 18.204], [4.465, 7.613, 19.577], [2.768, 1.865, 14.494], [9.676, 1.977, 16.026], [9.252, 9.242, 15.501], [0.073, 10.427, 13.014], [2.102, 2.245, 18.023], [6.432, 3.792, 16.221], [8.627, 4.557, 13.116], [8.245, 7.75, 15.945]]}, "structure_after_r2SCAN": {"cell_angstrom": [10.5, 10.5, 29.0], "elements": "Si O O O O O O Si O Si O O Si O Si Si O O O O O O O Si O Si Si Si O Si O O Si O Si O O O Si Si O O O O O O Si Si O O O O O O Si Si O O O O O Si Si O O O O Si O Si O Si Hf O O Hf O O Hf Hf Hf O O Hf O O Hf O O O O O O Hf Hf O O Hf O O O O O O O O Hf O O Hf O O Hf Hf O O Hf O O O O O O Hf O Hf O O O Hf O O O Hf Hf Hf Hf O O O O O Hf Hf Ga Ca Ca O Ca O O O O O Ca Ga Ga Ga O O O O", "tags": "111010101010111010011001010101100011111010010110000111001101001101000001211112221112221121212212111211121112221221221211222121111212212121212222111111111111111111", "positions_angstrom": [[7.214, 4.327, 12.228], [2.514, 10.34, 11.18], [0.414, 9.355, 15.973], [4.388, 4.452, 6.321], [0.476, 4.132, 11.933], [7.135, 4.186, 6.254], [2.322, 2.292, 12.06], [8.097, 5.47, 6.63], [6.795, 2.758, 12.401], [2.338, 1.19, 6.065], [6.447, 1.505, 10.035], [5.652, 2.505, 7.698], [5.669, 7.45, 9.884], [7.181, 6.793, 9.897], [10.123, 5.221, 12.766], [0.326, 8.301, 8.69], [0.254, 9.053, 11.757], [5.387, 7.601, 8.299], [7.51, 8.94, 7.232], [1.623, 10.39, 13.889], [8.177, 8.389, 11.952], [2.685, 3.723, 8.033], [7.8, 0.941, 7.823], [0.813, 2.642, 11.424], [9.202, 10.196, 5.677], [6.232, 1.48, 11.618], [0.176, 9.542, 6.008], [5.13, 3.01, 15.997], [9.549, 5.746, 5.929], [3.266, 1.239, 11.203], [9.972, 6.518, 11.808], [5.148, 8.707, 6.037], [6.307, 1.23, 8.47], [0.181, 9.492, 7.622], [1.894, 8.832, 11.211], [4.65, 6.58, 10.68], [9.551, 8.164, 9.678], [5.95, 8.613, 13.382], [7.324, 5.301, 9.332], [5.132, 10.328, 6.293], [0.229, 5.617, 14.214], [1.743, 5.409, 6.093], [5.978, 4.854, 8.535], [3.672, 3.832, 15.831], [0.517, 6.892, 7.9], [3.491, 1.83, 9.723], [6.715, 9.075, 12.055], [0.481, 6.482, 6.326], [0.49, 7.967, 5.54], [2.345, 2.781, 5.608], [3.814, 0.568, 5.748], [5.925, 8.907, 10.65], [1.626, 8.479, 9.647], [10.304, 1.541, 11.98], [2.765, 4.144, 6.463], [6.256, 7.944, 6.968], [7.597, 4.401, 10.651], [6.959, 0.198, 12.27], [8.501, 5.274, 8.205], [4.661, 1.26, 11.991], [6.557, 0.323, 5.63], [7.849, 10.387, 6.561], [1.868, 9.715, 15.382], [2.556, 7.858, 12.21], [1.267, 0.123, 5.436], [1.02, 2.574, 9.807], [5.297, 0.058, 7.919], [2.272, 2.344, 8.779], [1.971, 1.234, 7.649], [5.749, 4.013, 7.144], [7.004, 6.656, 6.35], [9.544, 7.976, 11.276], [9.79, 2.489, 23.063], [4.504, 0.826, 19.56], [6.915, 4.374, 19.806], [0.447, 5.747, 19.24], [9.747, 0.755, 19.839], [3.392, 4.238, 23.489], [1.949, 7.736, 21.968], [4.54, 5.986, 23.056], [3.099, 4.207, 17.775], [4.398, 9.574, 17.658], [3.857, 6.118, 17.794], [9.788, 5.988, 23.071], [5.79, 5.987, 21.471], [5.832, 0.736, 23.437], [0.49, 2.429, 19.345], [9.692, 4.037, 19.266], [8.64, 7.739, 23.498], [1.903, 9.573, 18.089], [8.643, 0.745, 23.498], [1.789, 0.762, 19.838], [8.641, 4.237, 23.493], [4.538, 9.484, 23.061], [0.488, 9.597, 19.45], [0.539, 9.481, 21.486], [8.426, 0.686, 16.114], [8.055, 4.438, 18.052], [10.044, 1.766, 17.68], [0.583, 4.24, 23.436], [6.948, 7.764, 19.781], [6.211, 5.289, 13.021], [6.74, 6.098, 17.74], [3.067, 9.485, 21.674], [9.408, 9.173, 18.349], [2.781, 8.388, 15.738], [3.152, 8.039, 17.703], [8.319, 2.489, 21.674], [0.583, 0.738, 23.436], [7.205, 7.738, 21.964], [9.012, 10.135, 13.835], [3.391, 7.736, 23.488], [9.79, 9.488, 23.073], [5.405, 6.063, 19.328], [8.318, 9.49, 21.687], [3.064, 5.987, 21.672], [8.376, 0.624, 18.323], [0.546, 2.487, 21.48], [4.473, 4.177, 19.317], [6.984, 0.693, 19.884], [0.538, 5.991, 21.484], [3.07, 2.485, 21.679], [5.832, 4.243, 23.436], [5.748, 2.492, 19.358], [3.392, 0.734, 23.492], [5.593, 9.541, 19.361], [1.749, 4.275, 19.785], [4.698, 2.337, 17.507], [9.268, 6.292, 18.284], [7.206, 0.739, 21.97], [1.348, 7.588, 19.594], [8.317, 5.989, 21.683], [5.831, 7.733, 23.432], [7.963, 7.806, 17.891], [7.203, 4.24, 21.964], [3.106, 0.752, 18.048], [4.538, 2.486, 23.068], [6.952, 9.628, 17.841], [5.792, 2.493, 21.486], [5.16, 1.82, 14.932], [0.582, 7.739, 23.446], [5.792, 9.482, 21.479], [1.954, 4.236, 21.963], [1.955, 0.735, 21.965], [0.35, 4.604, 15.722], [4.406, 6.88, 12.762], [6.545, 0.072, 14.648], [9.084, 4.101, 16.256], [7.372, 5.664, 14.95], [0.606, 2.837, 15.118], [2.641, 0.505, 16.061], [1.244, 5.196, 17.291], [7.412, 2.472, 18.161], [4.382, 7.85, 19.513], [2.731, 2.041, 14.433], [9.614, 2.176, 15.96], [9.222, 9.425, 15.463], [0.018, 10.537, 12.958], [2.045, 2.491, 17.978], [6.37, 4.008, 16.169], [8.626, 4.6, 13.083], [8.172, 7.96, 15.886]]}, "run_times": ["melt and quench of 2 cells with the learned potential PET-MAD, 64 runs (162 atoms): 1,924 to 5,153 s each on 4 vCPUs (AMD EPYC, Intel Xeon).", "r²SCAN relaxation, 127 runs (162 atoms): 104 to 951 s each on 16 vCPUs (AMD EPYC, Intel Xeon).", "HSE06 single point, 4 runs (162 atoms): 453 to 1,264 s each on 16 vCPUs (AMD EPYC, Intel Xeon)."]}